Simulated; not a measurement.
{"formula": "C13H11N3O5", "space_group": "P2_1", "property": "effective masses", "method": {"name": "r²SCAN+rVV10 without spin–orbit coupling or phonons, as the bare bands' conductivity masses, averaged over each edge's carriers at 300 K", "program": "The DFT code and BoltzTraP2 26.3.1"}, "notes": ["A carrier's mass is the harmonic mean over directions.", "The distance to the next band is the least at one k-point, among the states within 0.1 eV of the edge.", "A density-of-states mass gives the effective density of states at 300 K, and can lie under the conductivity mass where a band isn't parabolic.", "Values are capped at 50 mₑ. A heavier mass is only rough, and the interpolation's noise can make it far too light.", "Coordinates of k are in the reciprocal axes of the conventional cell.", "The remaining notes are on the crystal's structure and ground state.", "In a crystal of molecules, the gap in r²SCAN+rVV10 was typically 35 to 45% narrower than by G₀W₀ in our tests."], "caution": "Some of these results are doubtful; see the notes after them.", "values": {"electron_mass_mₑ": 38, "electron_masses_by_direction_mₑ": {"along [101]": 23, "along b": 30, "at 12° from [10−1]": "over 50"}, "electron_density_of_states_mass_mₑ": 21, "effective_density_of_conduction_states_at_300_K_per_cm3": 2.5e+21, "conduction_bottom_at": "zone-boundary point k = (0.5, 0, 0)", "distance_to_the_next_conduction_band_eV": 0.0, "hole_mass_mₑ": 27, "hole_masses_by_direction_mₑ": {"at 2° from a": 11, "along b": "over 50", "at 2° from the normal to the ab plane": "over 50"}, "hole_density_of_states_mass_mₑ": 19, "effective_density_of_valence_states_at_300_K_per_cm3": 2e+21, "valence_top_at": "zone-boundary point k = (0, 0, 0.5)", "distance_to_the_next_valence_band_eV": 0.0}, "structure": {"cell": {"a": 8.434, "b": 7.127, "c": 10.434, "beta": 106.79}, "sites": [["C", "2a", 0.0397, 0, 0.3634], ["C", "2a", 0.0898, 0.4356, 0.757], ["C", "2a", 0.1543, 0.9196, 0.0536], ["C", "2a", 0.1502, 0.2507, 0.7938], ["C", "2a", 0.2706, 0.2666, 0.9136], ["C", "2a", 0.2895, 0.0671, 0.1175], ["C", "2a", 0.3497, 0.7679, 0.2171], ["C", "2a", 0.3691, 0.3667, 0.5851], ["C", "2a", 0.3744, 0.1349, 0.0113], ["C", "2a", 0.4079, 0.9522, 0.2246], ["C", "2a", 0.4281, 0.1833, 0.5953], ["C", "2a", 0.4296, 0.6295, 0.3048], ["C", "2a", 0.451, 0.5037, 0.6765], ["H", "2a", -0.0166, 0.4446, 0.5461], ["H", "2a", 0.0416, 0.1528, 0.366], ["H", "2a", 0.1603, 0.9477, 0.3607], ["H", "2a", 0.1292, 0.6366, 0.0884], ["H", "2a", 0.1284, 0.2727, 0.1128], ["H", "2a", 0.2599, 0.4044, 0.5051], ["H", "2a", 0.3636, 0.0793, 0.5235], ["H", "2a", 0.382, 0.4874, 0.2975], ["H", "2a", 0.4052, 0.6468, 0.6686], ["H", "2a", 0.4058, 0.015, -0.0414], ["H", "2a", 0.489, 0.2058, 0.0658], ["O", "2a", -0.0473, 0.0836, 0.6451], ["O", "2a", 0.0254, 0.9494, 0.9634], ["O", "2a", 0.2265, 0.2162, 0.1758], ["O", "2a", 0.19, 0.9493, 0.7367], ["O", "2a", 0.2824, 0.4471, 0.9477], ["N", "2a", 0.095, 0.0831, 0.7211], ["N", "2a", 0.1703, 0.5551, 0.8475], ["N", "2a", 0.2004, 0.7543, 0.1143]], "relaxed_in": "r²SCAN+rVV10", "starting_structure": "a measured one from the Crystallography Open Database"}, "ground_state": {"method": "r²SCAN+rVV10", "program": "dft", "energy_above_hull_meV_per_atom": 370, "magnetic_order": "none"}, "notes_on_the_results": {"notes": ["The conduction band comes within 0.02 eV of its bottom at a point near k = (0, 0.25, 0.5) too.", "Electrons, whose edge lies at the zone-boundary point k = (0.5, 0, 0): 22.6 mₑ along [101], 29.6 along b and 700 at 12° from [10−1], with a harmonic mean of 37.8. Their band comes within 0.02 eV of that edge at a point near k = (0, 0.25, 0.5), where the gap counts as direct. Their density-of-states mass, with all bands and valleys, is 21.3 mₑ. At the edge's own wavevector, the next band lies 0.09 eV higher. Among the states within 0.1 eV of the edge, that vertical distance falls to zero.", "The valence band comes within 0.02 eV of its top at a point near k = (0, 0.25, 0.5) too.", "Holes, whose edge lies at the zone-boundary point k = (0, 0, 0.5): 11.4 mₑ at 2° from a, 74 along b and 130 at 2° from the normal to the ab plane, with a harmonic mean of 27.5. Their band comes within 0.02 eV of that edge at a point near k = (0, 0.25, 0.5), where the gap counts as direct. Their density-of-states mass, with all bands and valleys, is 18.8 mₑ. At the edge's own wavevector, the next band lies 0.04 eV lower. Among the states within 0.1 eV of the edge, that vertical distance falls to zero.", "A check of the slopes at some points suggests that the interpolation makes the electrons about 7% too light.", "The remaining notes are on the crystal's structure and ground state.", "The crystal's relaxation moved far from the starting structure.", "Its volume ends 7% smaller and its cell's c ends 7% shorter than in the measured structure from which it began. The calculation leaves out thermal and zero-point expansion."], "on_the_method": {"known_error": "We have no test on crystals of molecules or on bands as narrow as its electrons' and holes', whose masses depend strongly on the functional, and whose real carriers often hop as small polarons."}}, "run_times": {"this_property": ["r²SCAN+rVV10 single point with band energies, 5 runs (64 atoms, 18 k-points): from 16 s (bands at 2 k-points) to 85 s (bands at 112 k-points) on 16 vCPUs, summing to 4.7 min.", "BoltzTraP2, band interpolation and Boltzmann transport (64 atoms, 4 bands, 108 irreducible k-points): 3 s on 4 vCPUs (AMD EPYC).", "Together these used 76 vCPU-minutes."]}}